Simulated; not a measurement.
{"formula": "KC6HO4Cl2·2H2O", "space_group": "P2_1/c", "property": "relaxed structure and formation energy", "method": {"name": "r²SCAN+rVV10", "program": "dft", "known_error": "On molecular and organic crystals with hydrogen in our tests, none with a Hubbard U, it put 14 formation energies 0.1 eV per atom below their measured enthalpies, and made volumes 5% too small, on average. Its competing phases and elements may have used any of our builds. Put on one zero, their energies agreed within 0.13 meV per atom in nine of ten, but about one magnetic run in fifty ended in another state."}, "notes": ["The hull is built from a list of measured and predicted phases of these elements, in the same method. Most of those were relaxed by a learned potential and then loosely by DFT, which in a few left the potential's cell as it was.", "The formation energy leaves out zero-point energy, which matters with so much hydrogen.", "A label such as H1 counts that element's sites, in the structure's order.", "The formation energy is relative to bcc K, H₂ molecules, graphite, O₂ molecules and Cl₂ molecules.", "Our list of phases has no other structure of this formula, so none was compared.", "The gap in r²SCAN+rVV10 is typically 20 to 30% too narrow, by our tests."], "structure": {"cell": {"a": 9.828, "b": 15.208, "c": 6.166, "beta": 98.15}, "sites": [["K", "4e", 0.1845, 0.0579, 0.1559], ["H", "4e", 0.2103, 0.2114, 0.8088], ["H", "4e", 0.3341, 0.1108, 0.6603], ["H", "4e", 0.3629, 0.2109, 0.9253], ["H", "4e", 0.3755, 0.0228, 0.5508], ["H", "4e", 0.4985, 0.6555, 0.9578], ["C", "4e", 0.0503, 0.7347, 0.3473], ["C", "4e", 0.1059, 0.6798, 0.8677], ["C", "4e", 0.1517, 0.6573, 0.3782], ["C", "4e", 0.2481, 0.6614, 0.8993], ["C", "4e", 0.2968, 0.6769, 0.4084], ["C", "4e", 0.3441, 0.7385, 0.9218], ["O", "4e", 0.0741, 0.217, 0.191], ["O", "4e", 0.1058, 0.5822, 0.3771], ["O", "4e", 0.2872, 0.173, 0.8674], ["O", "4e", 0.3011, 0.5869, 0.9078], ["O", "4e", 0.3722, 0.0861, 0.5331], ["O", "4e", 0.4757, 0.7206, 0.9547], ["Cl", "4e", 0.0049, 0.0917, 0.6523], ["Cl", "4e", 0.4106, 0.5901, 0.4325]], "relaxed_in": "r²SCAN+rVV10", "before_relaxation": {"source": "a measured one from the Crystallography Open Database", "space_group": "P2_1/c", "cell": {"a": 10.049, "b": 15.283, "c": 6.455, "beta": 99.16}, "sites": [["K", "4e", 0.1868, 0.0593, 0.1572], ["H", "4e", 0.212, 0.207, 0.85], ["H", "4e", 0.343, 0.107, 0.655], ["H", "4e", 0.359, 0.209, 0.928], ["H", "4e", 0.385, 0.026, 0.567], ["H", "4e", 0.485, 0.673, 0.958], ["C", "4e", 0.0502, 0.7344, 0.3481], ["C", "4e", 0.1066, 0.6807, 0.8667], ["C", "4e", 0.1492, 0.6565, 0.3794], ["C", "4e", 0.2449, 0.6644, 0.8967], ["C", "4e", 0.2928, 0.6749, 0.4081], ["C", "4e", 0.339, 0.7418, 0.9186], ["O", "4e", 0.0717, 0.2169, 0.1886], ["O", "4e", 0.1037, 0.5827, 0.3828], ["O", "4e", 0.2892, 0.1716, 0.8716], ["O", "4e", 0.2998, 0.591, 0.9032], ["O", "4e", 0.3705, 0.0844, 0.5328], ["O", "4e", 0.4691, 0.7234, 0.9485], ["Cl", "4e", 0.0011, 0.092, 0.6546], ["Cl", "4e", 0.4025, 0.5874, 0.4321]]}}, "values": {"formation_energy_eV_per_atom": -0.822, "energy_above_hull_meV_per_atom": 228, "cohesive_energy_eV_per_atom": 4.75, "band_gap_eV": 1.55, "gap_is_direct": true, "least_direct_gap_eV": 1.55, "density_g_per_cm3": 2.06, "volume_Å3_per_atom": 11.4, "magnetic_order": "none", "dimensions_of_bonding": 2, "is_polar": false, "nearest_neighbours_Å": {"H–O": 0.97, "C–O": 1.23, "C–C": 1.37, "C–Cl": 1.72, "K–O": 2.67}, "neighbours": {"K": "6 O at 2.67 to 2.86 Å and 3 Cl (1 at 3.27, 1 at 3.39 and 1 at 3.57 Å) [1 more Cl at 3.78 Å]", "H1, H3 and H4": "1 O at 0.97 to 0.98 Å, facing 1 O at 1.80 to 1.98 Å (O–H···O 142 to 177°)", "H2 and H5": "1 O at 0.99 to 1.01 Å, facing 1 O at 1.65 to 1.70 Å (O–H···O 142 to 168°)", "C1, C3, C4 and C6": "1 O at 1.23 to 1.31 Å and 2 C at 1.37 to 1.54 Å", "C2 and C5": "2 C at 1.37 to 1.44 Å (122 to 124° apart) and 1 Cl at 1.72 Å", "O1 and O4": "1 C at 1.24 Å and 1 K at 2.67 to 2.84 Å", "O2": "1 C at 1.23 Å and 2 K at 2.78 and 2.86 Å", "O3 and O5": "2 H at 0.97 to 0.99 Å (107° apart) and 1 K at 2.78 to 2.79 Å", "O6": "1 H at 1.01 Å and 1 C at 1.31 Å", "Cl1": "1 C at 1.72 Å and 2 K at 3.27 and 3.39 Å", "Cl2": "1 C at 1.72 Å and 1 K at 3.57 Å"}, "shortest_distances_of_other_pairs_Å": {"K–C": 3.54}, "lowest_mixture_of_other_formulas": [{"formula": "CO2", "space_group": "Pa-3", "share_of_atoms": 0.3, "formation_energy_eV_per_atom": -1.384, "structure_is_from": "the Materials Project"}, {"formula": "(H3O)Cl·2H2O", "space_group": "Cc", "share_of_atoms": 0.275, "formation_energy_eV_per_atom": -1.036, "structure_is_from": "the Materials Project"}, {"formula": "C", "share_of_atoms": 0.2}, {"formula": "(H3O)Cl", "space_group": "R3m", "share_of_atoms": 0.125, "formation_energy_eV_per_atom": -0.969, "structure_is_from": "the Materials Project"}, {"formula": "KCl", "space_group": "Fm-3m", "share_of_atoms": 0.1, "formation_energy_eV_per_atom": -2.288, "structure_is_from": "the Materials Project"}], "energy_above_that_mixture_meV_per_atom": 228}, "measured": ["The calculation began from the structure of COD 7200744 (doi:10.1039/b821011j).", "Measured: volume 12.23 Å³/atom (293 K, diffraction).", "Measured: volume 11.90 Å³/atom (100 K, diffraction)."], "notes_on_the_results": {"notes": ["DFT reaches this structure both by itself and after a learned potential has taken the relaxation's first steps. No distortion of lower symmetry was looked for, except any that an order of spins or orbitals brings, so the crystal may be unstable against one.", "Its volume ends 7% smaller than in the measured structure from which it began. The calculation leaves out thermal and zero-point expansion.", "The strongest bonds, judged by their lengths, form layers, and the shortest contact between those is H–O at 1.65 Å. Between atoms other than H it is O–O at 2.53 Å.", "No moments survive from a start with parallel spins.", "The band gap is direct, at the zone-boundary point k = (0, 0.5, 0.5). The conduction bands are as low at the zone-boundary point k = (0.5, 0, −0.5), to within 0.01 eV. Here k is in the reciprocal axes of the conventional cell."]}, "run_times": {"relaxation_and_ground_state": ["The learned potential PET-MAD, first guess at the structure, which DFT may not use (80 atoms): 40 s on 4 vCPUs (AMD EPYC).", "r²SCAN+rVV10 single point, 2 runs (80 atoms, 12 k-points, spin-polarised): 18 to 27 s each on 16 vCPUs (AMD EPYC).", "r²SCAN+rVV10 relaxation, 4 runs (80 atoms): from 16 s (12 k-points, 2 steps) to 38 s (12 k-points, 11 steps) on 16 vCPUs (AMD EPYC), summing to 1.7 min.", "r²SCAN+rVV10 single point with band energies, 2 runs (80 atoms, 12 k-points): 27 s (bands at 22 k-points) and 36 s (bands at 46 k-points) on 16 vCPUs (AMD EPYC).", "Together these used 59 vCPU-minutes."]}}